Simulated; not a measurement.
{"formula": "Fe2(SeO3)3·H2O", "space_group": "P2_1/c", "property": "electric field gradients and quadrupole couplings", "method": {"name": "r²SCAN+U (U = 2.5 eV on Fe)", "program": "dft", "known_error": "In our tests on 74 crystals, none a known magnet or with a U, 83 quadrupole couplings lay typically 10% from the measured ones, but small ones can be far off, and in four salts with nearly degenerate d orbitals Fe's Mössbauer splittings were mostly 1.6 to 3 times too large."}, "notes": ["The gradients are for atoms at rest. Vzz is the tensor's principal value of largest size. A coupling is the size of eQVzz/h, for the isotope's tabulated quadrupole moment Q (Stone, IAEA, INDC(NDS)-0833, 2021). A site's number counts its element's sites in the structure's order.", "The gradients are those of the magnetic state, whose order, uneven filling of the orbitals or slight distortion can give a site a gradient or an asymmetry that the structure's symmetry forbids. Where it makes a site's atoms differ, the largest is given. An NQR line leaves out the hyperfine field of that order, which would split it.", "Our tests had no ²H. Where water or a CH₃, NH₃ or NH₄ group turns, a measured coupling is an average, and can be far smaller.", "The remaining notes are on the crystal's structure and ground state.", "In our tests on oxides, the gap in r²SCAN with a U missed measured ones by 0.5 eV on average, and was about as often too wide as too narrow.", "r²SCAN+U can choose the wrong magnetic order, or give one to a crystal that really has none."], "values": {"sites": {"Fe1": {"Vzz_1e21_V_per_m2": -2.11, "asymmetry": 0.68}, "Fe2": {"Vzz_1e21_V_per_m2": 1.44, "asymmetry": 0.17}, "H1": {"Vzz_1e21_V_per_m2": 3.23, "asymmetry": 0.14, "isotope": "2H", "quadrupole_coupling_size_MHz": 0.223, "highest_NQR_line_MHz": 0.175}, "H2": {"Vzz_1e21_V_per_m2": 4.19, "asymmetry": 0.1, "isotope": "2H", "quadrupole_coupling_size_MHz": 0.29, "highest_NQR_line_MHz": 0.224}, "Se1": {"Vzz_1e21_V_per_m2": -34.3, "asymmetry": 0.09}, "Se2": {"Vzz_1e21_V_per_m2": -35.2, "asymmetry": 0.12}, "Se3": {"Vzz_1e21_V_per_m2": -35.7, "asymmetry": 0.13}, "O1": {"Vzz_1e21_V_per_m2": 14.2, "asymmetry": 0.35, "Vzz_axis": "towards a neighbouring Se", "isotope": "17O", "quadrupole_coupling_size_MHz": 8.77, "highest_NQR_line_MHz": 2.57}, "O2": {"Vzz_1e21_V_per_m2": 14.3, "asymmetry": 0.2, "Vzz_axis": "towards a neighbouring Se", "isotope": "17O", "quadrupole_coupling_size_MHz": 8.84, "highest_NQR_line_MHz": 2.63}, "O3": {"Vzz_1e21_V_per_m2": 14.6, "asymmetry": 0.31, "Vzz_axis": "towards a neighbouring Se", "isotope": "17O", "quadrupole_coupling_size_MHz": 9.01, "highest_NQR_line_MHz": 2.65}, "O4": {"Vzz_1e21_V_per_m2": 13.9, "asymmetry": 0.26, "Vzz_axis": "towards a neighbouring Se", "isotope": "17O", "quadrupole_coupling_size_MHz": 8.62, "highest_NQR_line_MHz": 2.55}, "O5": {"Vzz_1e21_V_per_m2": 12.8, "asymmetry": 0.47, "Vzz_axis": "towards a neighbouring Se", "isotope": "17O", "quadrupole_coupling_size_MHz": 7.94, "highest_NQR_line_MHz": 2.29}, "O6": {"Vzz_1e21_V_per_m2": 13.5, "asymmetry": 0.45, "Vzz_axis": "towards a neighbouring Se", "isotope": "17O", "quadrupole_coupling_size_MHz": 8.35, "highest_NQR_line_MHz": 2.41}, "O7": {"Vzz_1e21_V_per_m2": 13.7, "asymmetry": 0.27, "Vzz_axis": "towards a neighbouring Se", "isotope": "17O", "quadrupole_coupling_size_MHz": 8.48, "highest_NQR_line_MHz": 2.51}, "O8": {"Vzz_1e21_V_per_m2": 14.0, "asymmetry": 0.34, "Vzz_axis": "towards a neighbouring Se", "isotope": "17O", "quadrupole_coupling_size_MHz": 8.64, "highest_NQR_line_MHz": 2.54}, "O9": {"Vzz_1e21_V_per_m2": 14.0, "asymmetry": 0.31, "Vzz_axis": "towards a neighbouring Se", "isotope": "17O", "quadrupole_coupling_size_MHz": 8.64, "highest_NQR_line_MHz": 2.55}, "O10": {"Vzz_1e21_V_per_m2": -14.2, "asymmetry": 0.73, "Vzz_axis": "at 85° to the line to its nearest atom, an H", "isotope": "17O", "quadrupole_coupling_size_MHz": 8.8, "highest_NQR_line_MHz": 2.43}}}, "structure": {"cell": {"a": 7.968, "b": 10.013, "c": 12.797, "beta": 117.54}, "sites": [["Fe", "4e", 0.0315, 0.2282, 0.2269], ["Fe", "4e", 0.466, 0.2357, 0.269], ["H", "4e", 0.2664, 0.7379, 0.5121], ["H", "4e", 0.4468, 0.6868, 0.505], ["Se", "4e", 0.1311, 0.1696, 0.0019], ["Se", "4e", 0.1834, 0.5153, 0.1963], ["Se", "4e", 0.33, 0.5538, 0.8288], ["O", "4e", 0.0129, 0.7278, 0.442], ["O", "4e", 0.0767, 0.2194, 0.3915], ["O", "4e", 0.1199, 0.6054, 0.8163], ["O", "4e", 0.1759, 0.6, 0.3098], ["O", "4e", 0.2623, 0.1394, 0.7689], ["O", "4e", 0.2591, 0.1038, 0.2644], ["O", "4e", 0.3356, 0.6398, 0.7164], ["O", "4e", 0.3493, 0.2317, 0.0968], ["O", "4e", 0.387, 0.5705, 0.2013], ["O", "4e", 0.404, 0.7508, 0.5439]], "relaxed_in": "r²SCAN+U (U = 2.5 eV on Fe)", "starting_structure": "a calculated one from the Materials Project"}, "ground_state": {"method": "r²SCAN+U", "program": "dft", "energy_above_hull_meV_per_atom": 0, "magnetic_order": "antiferromagnetic"}, "notes_on_the_results": {"notes": ["By Löwdin's projections, O10's p orbital along the axis of Vzz holds 1.93 electrons, and the two across it 1.58 each on average; O2's p orbital along the axis of Vzz holds 1.42 electrons, and the two across it 1.81 each on average; O3's p orbital along the axis of Vzz holds 1.42 electrons, and the two across it 1.81 each on average. These counts move charge from anions to cations, so they compare only between sites with like neighbours, and to about 0.03 electron. In our tests such counts followed large changes of a gradient, but not always those of about 10%."]}, "run_times": {"this_property": ["r²SCAN+U single point with electric field gradients (68 atoms, 40 k-points, spin-polarised): 8.1 min on 16 vCPUs (Intel Xeon).", "r²SCAN+U single point (68 atoms, 40 k-points, spin-polarised): 4.0 min on 16 vCPUs (AMD EPYC).", "Together these used 3.2 vCPU-hours."]}}